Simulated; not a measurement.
{"formula": "C10H11NOS", "space_group": "P-1", "property": "band gap", "method": {"name": "HSE06, without phonons or spin–orbit coupling, but for the values that name the coupling", "program": "dft", "known_error": "In our tests on crystals of molecules or rare-gas atoms, HSE06's gap was 2 to 4.6 eV narrower than our G₀W₀'s and 3.8 narrower than one measured band gap, though 0.3 above one edge of absorption."}, "notes": ["Coordinates of k are in the reciprocal axes of the conventional cell."], "values": {"band_gap_eV": 4.8, "gap_type": "indirect, but nearly direct", "valence_top_at": "zone-boundary point k = (0, 0, 0.5)", "conduction_bottom_at": "zone-boundary point k = (0.5, 0, 0)", "least_direct_gap_eV": 4.82, "least_direct_gap_at": "zone-boundary point k = (0.5, 0, 0)", "band_gap_with_spin_orbit_eV": 4.8}, "structure": {"cell": {"a": 6.163, "b": 8.013, "c": 8.93, "alpha": 84.14, "beta": 79.37, "gamma": 77.98}, "sites": [["C", "2i", 0.0013, 0.3821, 0.171], ["C", "2i", -0.0061, 0.1304, 0.7898], ["C", "2i", 0.0123, 0.1917, 0.6335], ["C", "2i", 0.0439, 0.7161, 0.6741], ["C", "2i", 0.1818, 0.7035, 0.3995], ["C", "2i", 0.2139, 0.8126, 0.1274], ["C", "2i", 0.2119, 0.617, 0.5523], ["C", "2i", 0.2167, 0.1463, 0.5143], ["C", "2i", 0.2435, 0.3018, 0.1062], ["C", "2i", 0.347, 0.2268, 0.2454], ["H", "2i", 0.0112, 0.4827, 0.812], ["H", "2i", 0.1034, 0.8322, 0.6874], ["H", "2i", 0.12, 0.6282, 0.9005], ["H", "2i", 0.131, 0.0467, 0.8364], ["H", "2i", 0.1861, 0.4849, 0.5588], ["H", "2i", 0.2763, 0.837, 0.0073], ["H", "2i", 0.2527, 0.1966, 0.0344], ["H", "2i", 0.2587, 0.0075, 0.5034], ["H", "2i", 0.3397, 0.3921, 0.0399], ["H", "2i", 0.3643, 0.1795, 0.5472], ["H", "2i", 0.3808, 0.6129, 0.5759], ["O", "2i", 0.4536, 0.8358, 0.7519], ["N", "2i", 0.181, 0.2356, 0.3684], ["S", "2i", 0.3874, 0.6832, 0.24]], "relaxed_in": "r²SCAN+rVV10", "starting_structure": "a measured one from the Crystallography Open Database"}, "ground_state": {"method": "r²SCAN+rVV10", "program": "dft", "energy_above_hull_meV_per_atom": 152, "band_gap_eV": 3.99, "magnetic_order": "none"}, "notes_on_the_results": {"notes": ["Spin–orbit coupling doesn't change the gap in r²SCAN on this structure, and so is taken not to change HSE06's.", "The remaining notes are on the crystal's structure and ground state.", "Its volume ends 8% smaller than in the measured structure from which it began. The calculation leaves out thermal and zero-point expansion."]}, "run_times": {"this_property": ["HSE06 single point with band energies (48 atoms, 12 k-points, bands at 6 k-points): 16 s on 16 vCPUs (AMD EPYC).", "r²SCAN single point, 2 runs (48 atoms): 5 s (24 k-points) and 14 s (96 k-points) on 16 vCPUs (AMD EPYC).", "r²SCAN single point with band energies, 3 runs (48 atoms, 24 k-points): from 6 s (bands at 15 k-points) to 20 s (bands at 117 k-points) on 16 vCPUs (AMD EPYC), summing to 37 s.", "r²SCAN+SOC single point with band energies (48 atoms, 24 k-points, with a search for the band edges over many further k-points): 16 s on 16 vCPUs (AMD EPYC).", "Together these used 23 vCPU-minutes.", "Of these, the runs added for a study of the band edges with spin–orbit coupling (methods run: r²SCAN, r²SCAN+SOC) used 19 vCPU-minutes.", "A calculation may also rest on runs that weren't added for it."]}}